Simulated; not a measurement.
{"formula": "Zn8Se7S", "space_group": "F-43m", "property": "point defect", "of": {"defect": "Li on Zn's site", "site": ["Zn", "16e", 0.6216, 0.6216, 0.6216]}, "method": {"name": "r²SCAN supercell at one k-point, searched from several starting structures in PBEsol, corrected for its size, and set against HSE06's band edges, with the energies of the states that are stable or nearly so from a larger supercell of 128 atoms", "program": "VASP 6.6.1, with our DFT code for the band edges and the permittivity, and pydefect 0.10.1 for the correction", "known_error": "Twenty-four acceptors' levels were 0.26 eV from measured ones on average, and mostly too deep; formation energies were 0.5 eV off for Schottky and Frenkel pairs, nearly all in halides, and a like calculation of neutral oxygen vacancies was 0.8 eV off; those tests had no larger supercell, with which 21 acceptors' error fell from 0.22 to 0.16 eV."}, "notes": ["Only the nearest neighbours are listed, so longer bonds may be left out. An element's sites are numbered in the order in which the structure lists them. HSE06 often makes so wide a gap too narrow, by a few tenths of an eV or, in the widest, by over 2 eV, so levels may lie further from one edge or both than is given, and one just inside the true gap may be missed. The edges' error also passes into the formation energies of charged states, and of those with a shallow or localised carrier.", "The remaining notes are on the crystal's structure and ground state.", "The gap in r²SCAN is typically 20 to 30% too narrow, by our tests."], "values": {"host_band_gap_eV": 2.47, "stable_charges": [0, -1], "transition_levels": [{"charges": "0/-1", "above_valence_band_eV": 0.12, "below_conduction_band_eV": 2.35, "kind": "shallow acceptor"}], "formation_energy_with_fermi_level_at_valence_band_top_eV": {"+1": 1.37, "0": 1.0, "-1": 1.12}, "formation_energy_with_fermi_level_in_mid_gap_eV": -0.12, "growth_for_these_energies": {"favours_the_defect": "most", "chemical_potentials_from_elements_at_0_K_eV": {"Li": -2.14, "Zn": -1.7}, "in_equilibrium_with": ["elemental Se", "solid ZnS from the Materials Project", "solid Li₂Se from the Materials Project"]}}, "structure": {"cell": {"a": 11.264}, "sites": [["Zn", "16e", 0.1252, 0.1252, 0.1252], ["Zn", "16e", 0.6216, 0.6216, 0.6216], ["Se", "4a", 0, 0, 0], ["Se", "24g", 0.5006, 0.25, 0.25], ["S", "4b", 0.5, 0.5, 0.5]], "relaxed_in": "r²SCAN", "starting_structure": "an ordered model of a disordered alloy, made by putting other elements into a structure from the Materials Project or the Crystallography Open Database and relaxing it with the learned potential PET-OMat"}, "ground_state": {"method": "r²SCAN", "program": "our DFT code", "energy_above_hull_meV_per_atom": 5, "magnetic_order": "none"}, "notes_on_the_results": {"notes": ["Charges from +1 to −1 were calculated, in a supercell of 64 atoms whose images lie 11.3 Å apart. There, at one mean-value k-point, away from Γ, VASP relaxed 18 defect structures with PBEsol, and then, with r²SCAN, the best at each charge that the defect held. A relaxation stops, often at its first step in the second functional, once it is predicted to gain under 4 meV more in the first or 8 meV in the second, and that gain is counted. One that runs out of steps may have up to 50 meV left. The size correction (after Kumagai and Oba) uses a static permittivity of 9.4. Each of two sites of Zn had its own search through the charges. The numbers here are for the site Zn2, on which the defect costs least in r²SCAN, to within 0.05 eV, at a charge of −1.", "Aligned by the mean electrostatic potential, HSE06's valence-band top lies 0.34 eV below r²SCAN's, and its conduction-band bottom 0.22 eV above r²SCAN's, whose gap is 1.91 eV with the supercell's settings. Unless it is said below, a deep level stays put while those edges move, so its depth changes by that edge's shift.", "With r²SCAN, VASP also relaxed the states that are stable or nearly so in a larger supercell, of 128 atoms whose images lie 15.9 Å apart, and corrected them likewise. That changed their energies by 0.00 eV at −1. The results include those changes, while the structures and any other state's energy are the first cell's. Counting from the valence-band top, the first cell alone gave (0/−1) shallow, about 0.12 eV from the valence-band top by a hydrogen-like model.", "The level (0/−1) is shallow: no deeper state of its hole was found by a search that began in PBEsol, and a hydrogen-like model with a calculated band mass of 0.76 free-electron masses binds it by roughly 0.12 eV. No positive state was found to be stable in the gap (though the crossing (+1/−1) lies only 0.13 eV inside the valence band).", "At a charge of −1, it has 1 S at 2.41 Å and 3 Se at 2.49 Å, where Zn had 1 S at 2.37 Å and 3 Se at 2.46 Å.", "At a charge of +1 it or the atoms near it can rearrange, but the best such structure that was found misses being stable by 0.37 eV where it comes nearest: it has 1 S at 2.29 Å and 3 Se at 2.40 to 2.58 Å, where Zn had 1 S at 2.37 Å and 3 Se at 2.46 Å, and lies 0.6 Å off the site, and 2 Se atoms have moved 0.7 to 0.9 Å off their sites.", "These energies put the crystal 5 meV per atom above its competing phases of other formulas, which is within the functional's error, so it is taken as level with them, which narrows the chemical potentials' range or fixes them.", "The levels on the other site are only for information, and are from r²SCAN's energies in the first supercell, counted from HSE06's valence-band top. On Zn1 it costs 0.15 eV more in mid-gap, and has (0/−1) shallow, about 0.12 eV from the valence-band top by a hydrogen-like model.", "With the Fermi level less than 1.35 eV below the conduction-band bottom its energy is below zero, so it would form until it had pushed the Fermi level back."]}, "run_times": {"this_property": ["Our DFT code, r²SCAN single point (16 atoms, 3×3×3 k-mesh): 11 s on 4 vCPUs (AMD EPYC).", "Our DFT code, HSE06 single point with band energies (16 atoms, 3×3×3 k-mesh, bands at 1 k-point): 40 s on 16 vCPUs (AMD EPYC).", "Our DFT code, r²SCAN single point with band energies (16 atoms, 4×4×4 k-mesh, bands at 4 k-points): 17 s on 4 vCPUs (AMD EPYC).", "Our DFT code, r²SCAN DFPT Γ-point phonons, permittivity and Born charges with their ground state (16 atoms, 4×4×4 k-mesh, further k-points of its own for the field's response): 63 s on 16 vCPUs (AMD EPYC).", "pydefect, finite-size charge corrections, 17 runs: 2 to 3 s each on 4 vCPUs (AMD EPYC), summing to 35 s.", "Its runs, timed or not, include those on the perfect crystal, and any on an element, but not those behind its hull of competing phases."]}}